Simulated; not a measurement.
{"formula": "MgAl2TeO6", "space_group": "C2/c", "property": "electronic permittivity and Born charges", "method": {"name": "HSE06 perturbation theory, with the ions held, on the structure from r²SCAN", "program": "dft", "known_error": "In our tests of HSE06 on 19 crystals without moments, the electronic permittivity was typically 2% from the measured one, and at worst 35% too low."}, "notes": ["The indices and the reflectance, at normal incidence, hold well below the gap and above the vibrations, and the polarisability is by Clausius and Mossotti's relation. A single permittivity is a mean over directions, and the single index and the reflectance follow from the mean electronic permittivity. The principal indices are listed lowest first, and the birefringence is their spread.", "Tensors have x along a and y in the plane of a and b, and a Born tensor is that of the atom at its site's listed position, with a row for each direction of the field. An element's sites are numbered in the structure's order.", "The structure's stability wasn't tested in HSE06.", "The values leave out spin–orbit coupling.", "The remaining notes are on the crystal's structure and ground state.", "The gap in r²SCAN is typically 20 to 30% too narrow, by our tests."], "values": {"electronic_permittivity": 3.54, "refractive_index": 1.88, "principal_refractive_indices": [1.838, 1.887, 1.921], "birefringence": 0.083, "reflectance_below_the_gap": 0.094, "electronic_polarisability_Å3_per_formula_unit": 12.6, "electronic_permittivity_tensor": [[3.56, 0, -0.01], [0, 3.38, 0], [-0.01, 0, 3.69]], "born_charges_e": [{"site": "Mg", "mean": 2.11, "tensor": [[1.69, 0, -0.14], [0, 2.36, 0], [-0.3, 0, 2.3]]}, {"site": "Al", "mean": 2.86, "tensor": [[3.15, -0.14, 0.16], [-0.35, 2.55, -0.21], [0.14, 0.53, 2.88]]}, {"site": "Te", "mean": 4.68, "tensor": [[4.17, 0, 0.08], [0, 4.22, 0], [0.18, 0, 5.64]]}, {"site": "O1", "mean": -2.02, "tensor": [[-2.37, 0.84, 0.06], [0.54, -2.11, -0.16], [0.11, -0.4, -1.57]]}, {"site": "O2", "mean": -2.07, "tensor": [[-1.55, -0.06, -0.65], [-0.13, -1.68, 0.05], [-0.62, 0.14, -2.97]]}, {"site": "O3", "mean": -2.17, "tensor": [[-2.17, -0.25, 0.47], [-0.18, -2.04, -0.03], [0.42, 0.07, -2.31]]}]}, "structure": {"cell": {"a": 10.083, "b": 8.618, "c": 5.475, "beta": 104.35}, "sites": [["Mg", "4e", 0, 0.0938, 0.25], ["Al", "8f", 0.2089, 0.405, 0.2597], ["Te", "4e", 0, 0.7186, 0.25], ["O", "8f", 0.1047, 0.1087, 0.6469], ["O", "8f", 0.1198, 0.2398, 0.1125], ["O", "8f", 0.1653, 0.4454, 0.54]], "relaxed_in": "r²SCAN", "starting_structure": "a calculated one from the Alexandria database"}, "ground_state": {"method": "r²SCAN", "program": "dft", "energy_above_hull_meV_per_atom": 72, "magnetic_order": "none"}, "run_times": {"this_property": ["HSE06 single point (20 atoms, 12 k-points): 14 s on 16 vCPUs (Intel Xeon).", "HSE06 DFPT permittivity and Born charges with their ground state (20 atoms, 12 k-points, further k-points of its own for the field's response): 86 s on 16 vCPUs (Intel Xeon).", "Together these used 27 vCPU-minutes."]}}